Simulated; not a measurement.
{"formula": "ScCrV2O6", "space_group": "P1", "property": "Bader charges", "method": {"name": "r²SCAN+U (U = 1 eV on Cr and 1 eV on V), with Bader's analysis of the density", "program": "our DFT code", "known_error": "In our tests on over 100 crystals, our DFT code's and VASP's mean charges of an element differed by 0.01 e in the median, and by about 0.3 e at most, in perchlorates, where our DFT code's match a calculation with all the electrons."}, "notes": ["A Bader charge is not an oxidation state: in a salt it's usually smaller, and in an alloy it also counts how the atoms share the space.", "Our own script averages the atoms' charges, and gives any maximum of the density on a bond between two like atoms of a non-metal or metalloid to those atoms.", "The remaining notes are on the crystal's structure and ground state.", "In our tests on oxides, the gap in r²SCAN with a U missed measured ones by 0.5 eV on average, and was about as often too wide as too narrow.", "r²SCAN+U can choose the wrong magnetic order, or give one to a crystal that really has none.", "With a U, an order of the d orbitals can distort a crystal far more than it really does."], "caution": "The crystal's structure or ground state is in some doubt; see the notes after the results.", "values": {"mean_charges_e": {"Sc": 2.08, "Cr": 1.87, "V": 1.95, "O": -1.31}, "mean_basin_volumes_Å3": {"Sc": 8.4, "Cr": 7.9, "V": 8.0, "O": 12.0}}, "structure": {"cell": {"a": 5.076, "b": 5.089, "c": 5.47, "alpha": 90.7, "beta": 117.23, "gamma": 119.34}, "sites": [["Sc", "1a", 0, 0, 0], ["Cr", "1a", 0.9767, 0.4901, 0.4682], ["V", "1a", 0.5745, 0.2934, 0.8683], ["V", "1a", 0.5851, 0.7991, 0.3888], ["O", "1a", 0.0801, 0.891, 0.6669], ["O", "1a", 0.0946, 0.6878, 0.1859], ["O", "1a", 0.4634, 0.575, 0.6787], ["O", "1a", 0.4947, 0.4118, 0.1834], ["O", "1a", 0.7668, 0.0966, 0.1741], ["O", "1a", 0.7726, 0.1966, 0.6693]], "relaxed_in": "r²SCAN+U (U = 1 eV on Cr and 1 eV on V)", "starting_structure": "a calculated one from the Alexandria database"}, "ground_state": {"method": "r²SCAN+U", "program": "our DFT code", "energy_above_hull_meV_per_atom": 34, "magnetic_order": "antiferromagnetic"}, "notes_on_the_results": {"notes": ["The remaining notes are on the crystal's structure and ground state.", "The crystal's relaxation began in space group R3 with 10 atoms in the primitive cell, and didn't keep that symmetry.", "Against the structure on which the magnetic orders were first compared, the lowest one's relaxation strains the crystal by up to 1.2% and shifts atoms by up to 0.06 Å."]}, "run_times": {"this_property": ["Our DFT code, r²SCAN+U single point with Bader charges (20 atoms, 256 k-points, spin-polarised): 68 s on 16 vCPUs (AMD EPYC)."]}}